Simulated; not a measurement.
{"formula": "SrScNi10", "space_group": "Pmmm", "property": "plasma frequency and Fermi velocity", "method": {"name": "r²SCAN", "program": "The DFT code and BoltzTraP2 26.3.1", "known_error": "In our tests on 28 metals, its plasma frequencies missed the measured ones by 13% in the median and were mostly too high, most of all in the magnets Fe and FeSn, at 1.7 and 2.6 times the measured."}, "notes": ["BoltzTraP2 interpolated the bands from 4000 irreducible k-points. The sums over the Fermi surface are at 300 K, without spin–orbit coupling. The plasma frequency is Drude's, unscreened. All electrons are taken to have one mean free path λ, which isn't calculated. Correlations that make electrons heavier are left out.", "These are the figures of the magnetic order that is given, and can change much with that order.", "The remaining notes are on the crystal's structure and ground state.", "r²SCAN can give a metal moments that are too large, or that the real one lacks, and can choose the wrong order."], "values": {"plasma_frequency_eV": 3.81, "rms_fermi_velocity_1e5_m_per_s": 3.08, "resistivity_times_mean_free_path_1e-16_ohm_m2": 12.5, "lowest_plasma_frequency_eV": 3.41, "highest_plasma_frequency_eV": 4.26, "resistivity_times_mean_free_path_along_best_axis_1e-16_ohm_m2": 9.73, "resistivity_times_mean_free_path_along_worst_axis_1e-16_ohm_m2": 15.7, "spin_polarisation_of_current_percent": 15}, "structure": {"cell": {"a": 3.913, "b": 4.843, "c": 8.435}, "sites": [["Sr", "1a", 0, 0, 0], ["Sc", "1g", 0, 0.5, 0.5], ["Ni", "1d", 0.5, 0, 0.5], ["Ni", "1f", 0.5, 0.5, 0], ["Ni", "2q", 0, 0, 0.3454], ["Ni", "2r", 0, 0.5, 0.1855], ["Ni", "4v", 0.5, 0.2562, 0.262]], "relaxed_in": "r²SCAN", "starting_structure": "a calculated one from the Alexandria database"}, "ground_state": {"method": "r²SCAN", "program": "dft", "energy_above_hull_meV_per_atom": 32, "magnetic_order": "ferromagnetic"}, "notes_on_the_results": {"notes": ["The plasma frequency is 4.26 eV along a, 3.72 along b and 3.41 along c, with a root mean square of 3.81.", "The resistivity times λ is 9.73 × 10⁻¹⁶ Ω m² along a, 13.5 along b and 15.7 along c, with a harmonic mean of 12.5.", "The mean plasma frequency is 2.90 eV for the majority spin and 2.48 eV for the minority spin, which add in squares. In these sums the two spins have 0.15 and 0.63 states per eV and atom, with root-mean-square velocities of 5.31 and 2.23 × 10⁵ m/s. With one relaxation time, the current's spin polarisation is 15%, in favour of the majority spin."]}, "run_times": {"this_property": ["r²SCAN single point with band energies, 23 runs (12 atoms, 550 k-points, spin-polarised): from 25 s (bands at 92 k-points) to 58 s (bands at 320 k-points) on 16 vCPUs (AMD EPYC), summing to 16 min.", "BoltzTraP2, band interpolation and Boltzmann transport, 4 runs (12 atoms, 22 bands): from 11 s (92 irreducible k-points) to 26 s (1,440 irreducible k-points) on 4 vCPUs (AMD EPYC), summing to 63 s.", "BoltzTraP2, band interpolation and Boltzmann transport (12 atoms, 22 bands, 4,000 irreducible k-points): 88 s on 32 vCPUs (AMD EPYC).", "Together these used 5.0 vCPU-hours."]}}